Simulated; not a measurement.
{"formula": "HfRhZnAl", "space_group": "F-43m", "property": "orbital make-up of the electronic states", "method": {"name": "r²SCAN, with Löwdin's projections of the states", "program": "our DFT code", "known_error": "In our tests on 61 crystals, our DFT code and VASP agreed within 0.05 eV on a centre and 1 point on a share nine times in ten, but another choice of orbitals often changes a share by 10 to 60% of itself, and typically moves a centre by 0.1 eV, or by 0.3 for an early metal's d and 0.7 for a metal's p."}, "notes": ["Our DFT code projects the states on free atoms' orbitals, made orthogonal by Löwdin's method, and our own script averages over energy, so counts and shares are approximate.", "A shell's centre is the mean energy of the middle 80% of its filled states, over all its element's atoms, and its marks are the means around their 10% and 90% points. Its count includes its share of the bonds, so a formally empty shell has one too.", "In our tests against measurement (in arXiv:1505.05245 and arXiv:2007.11150), r²SCAN put the d states of Zn and Cd 1.6 to 3.2 eV too high.", "Energies are from the Fermi level, and states are counted down to −12 eV, or −17 for Hf 5d, Zn 3d and Al 3p. A shell may have gaps between its marks, so its centre is a mean and needn't be a level. Weight in a distant band can pull a mark far out, and the centre too.", "Densities of states are of both spins, and are converged to about 5%, except beside narrow peaks and in dips. Those at the Fermi level are averaged over about 0.1 eV, so beside a steep edge they take in its tail.", "The rest of the states lies in shells that aren't named, such as most elements' outer s, or in no orbital, as between the atoms. Most metals' empty p shells aren't projected on, so their neighbours' counts and shares take in part of that weight.", "These states are calculated without spin–orbit coupling, which would split Hf 5d."], "values": {"filled_shells": {"Hf 5d": {"electrons_per_atom": 3.4, "centre_eV": -2.59, "lower_mark_eV": -6.4, "upper_mark_eV": -0.3}, "Rh 4d": {"electrons_per_atom": 8.4, "centre_eV": -2.88, "lower_mark_eV": -4.5, "upper_mark_eV": -1.3}, "Zn 3d": {"electrons_per_atom": 9.9, "centre_eV": -7.84, "lower_mark_eV": -8.1, "upper_mark_eV": -7.6}, "Al 3p": {"electrons_per_atom": 2.7, "centre_eV": -3.38, "lower_mark_eV": -7.0, "upper_mark_eV": -0.6}}, "states_at_the_fermi_level_per_eV_per_atom": 0.33, "mean_states_per_eV_per_atom_in_ranges_from_the_fermi_level": {"−1.5 to 0 eV": 0.56, "−0.3 to 0 eV": 0.53, "0 to 0.3 eV": 0.15, "0 to 1.5 eV": 0.27}, "shares_at_the_fermi_level_percent": {"Hf 5d": 47, "Rh 4d": 27, "Al 3p": 16, "Zn 3d": 1, "the rest": 9}, "states_at_the_fermi_level_per_eV_per_atom_of_its_element": {"Hf 5d": 0.61, "Rh 4d": 0.35, "Zn 3d": 0.019, "Al 3p": 0.21}}, "structure": {"cell": {"a": 6.292}, "sites": [["Hf", "4a", 0, 0, 0], ["Rh", "4c", 0.25, 0.25, 0.25], ["Zn", "4d", 0.75, 0.75, 0.75], ["Al", "4b", 0.5, 0.5, 0.5]], "relaxed_in": "r²SCAN", "starting_structure": "a calculated one from the Alexandria database"}, "ground_state": {"method": "r²SCAN", "program": "our DFT code", "energy_above_hull_meV_per_atom": 79, "magnetic_order": "none"}, "notes_on_the_results": {"notes": ["Within 1.5 eV of the Fermi level the density of states, per eV and atom and averaged over about 0.1 eV, is highest (0.72) at the lower end of that range. Within 1.5 eV of the Fermi level it is lowest (0.14) at +0.20 eV."]}, "run_times": {"this_property": ["Our DFT code, r²SCAN single point with density of states (4 atoms, 10×10×10 k-mesh, 18×18×18 k-mesh for the density of states): 33 s on 4 vCPUs (Intel Xeon)."]}}